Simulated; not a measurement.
{"formula": "Tl3Zn2NiF9", "space_group": "P-3m1", "property": "relaxed structure and formation energy", "method": {"name": "r²SCAN+U (U = 2.4 eV on Ni)", "program": "our DFT code", "known_error": "On oxides and halides with a U in our tests, it missed measured formation enthalpies by 0.03 eV per atom and volumes by 1% on average. Its competing phases and elements may have used any of our builds. Put on one zero, their energies agreed within 0.13 meV per atom in nine of ten, but about one magnetic run in fifty ended in another state."}, "notes": ["A learned potential took the relaxation's first steps, and DFT finished it. No distortion of lower symmetry was looked for, except any that an order of spins or orbitals brings, so the crystal may be unstable against one.", "The values with spin–orbit coupling rest on a further run, with no atom moved and the spins started along c. All the others leave it out. In our tests on six compounds, our DFT code and VASP differed by 0.01 eV per atom on average in the coupling's effect on the formation energy.", "The hull is built from a list of measured and predicted phases of these elements, in the same method. Most of those were relaxed by a learned potential and then loosely by DFT, which in a few left the potential's cell as it was.", "The energies of the metals with a U, and of O₂, F₂ and Cl₂, each have a shift that is fitted to measured formation enthalpies.", "In our tests on fluorides of Cr and Co, the method favoured the metal's higher valence by about 0.2 eV per metal atom, which bears on the energy above the hull.", "A label such as Tl1 counts that element's sites, in the structure's order.", "The formation energy is relative to hcp Tl, hcp Zn, Ni's fitted energy and F₂'s fitted energy.", "Our list of phases has no other structure of this formula, so none was compared.", "Its gap is called direct or indirect in the zone of the magnetic cell, which is twice as large as the crystal's primitive cell and folds its bands.", "In our tests on five chlorides and bromides, the gap in r²SCAN with a U was up to 1.5 eV too narrow. We have tested no fluoride, whose gap may be several eV too narrow.", "r²SCAN+U can choose the wrong magnetic order, or give one to a crystal that really has none."], "values": {"formation_energy_eV_per_atom": -2.297, "energy_above_hull_meV_per_atom": 1, "band_gap_eV": 3.9, "gap_is_direct": true, "least_direct_gap_eV": 3.9, "density_g_per_cm3": 7.76, "volume_Å3_per_atom": 13.89, "magnetic_order": "antiferromagnetic", "kind_of_order_is_decided_in_this_method": true, "net_moment_μB_per_formula_unit": 0.0, "formation_energy_with_spin_orbit_eV_per_atom": -2.258, "band_gap_with_spin_orbit_eV": 3.84, "dimensions_of_bonding": 3, "is_polar": false, "nearest_neighbours_Å": {"Ni–F": 2.04, "Zn–F": 2.06, "Tl–F": 2.9}, "neighbours": {"Tl1": "12 F at 2.91 Å [TlF₁₂ cuboctahedron]", "Tl2": "12 F (3 at 2.90 and 9 at 2.91 Å) [TlF₁₂ cuboctahedron]", "Zn": "6 F at 2.06 Å [ZnF₆ octahedron]", "Ni": "6 F at 2.04 Å [NiF₆ octahedron]", "F1": "2 Zn at 2.06 Å (180° apart) and 4 Tl at 2.91 Å", "F2": "1 Ni at 2.04 Å, 1 Zn at 2.06 Å (Ni–F–Zn 180°) and 4 Tl (1 at 2.90 and 3 at 2.91 Å)"}, "shortest_distances_of_other_pairs_Å": {"Tl–Zn": 3.55, "Tl–Ni": 3.56}, "lowest_mixture_of_other_formulas": [{"formula": "TlZnF3", "space_group": "Pm-3m", "share_of_atoms": 0.667, "formation_energy_eV_per_atom": -2.36, "structure_is_from": "the Materials Project"}, {"formula": "TlNiF3", "space_group": "Pm-3m", "share_of_atoms": 0.333, "formation_energy_eV_per_atom": -2.176, "structure_is_from": "the Materials Project"}], "energy_above_that_mixture_meV_per_atom": 1}, "structure": {"cell": {"a": 5.813, "c": 7.12}, "sites": [["Tl", "1a", 0, 0, 0], ["Tl", "2d", "1/3", "2/3", 0.334], ["Zn", "2d", "1/3", "2/3", 0.8325], ["Ni", "1b", 0, 0, 0.5], ["F", "3e", 0.5, 0, 0], ["F", "6i", 0.1659, 0.8341, 0.6655]], "relaxed_in": "r²SCAN+U (U = 2.4 eV on Ni)", "before_relaxation": {"source": "a calculated one from the Alexandria database", "space_group": "P-3m1", "cell": {"a": 5.913, "c": 7.241}, "sites": [["Tl", "1a", 0, 0, 0], ["Tl", "2d", "1/3", "2/3", 0.3334], ["Zn", "2d", "1/3", "2/3", 0.8316], ["Ni", "1b", 0, 0, 0.5], ["F", "3e", 0.5, 0, 0], ["F", "6i", 0.1654, 0.8346, 0.6648]]}}, "notes_on_the_results": {"notes": ["Through its 12 F, Tl1 shares faces with 6 Tl, 6 Zn and 2 Ni, and corners with 12 Tl. Through its 12 F, Tl2 shares faces with 6 Tl, 5 Zn and 3 Ni, and corners with 12 Tl. Through its 6 F, Zn shares faces with 8 Tl, and corners with 3 Zn (Zn–F–Zn 180°) and 3 Ni. Through its 6 F, Ni shares faces with 8 Tl, and corners with 6 Zn.", "Occupations of the d shells' natural orbitals, out of 1 for each spin, with U = 2.4 eV on Ni: Ni, majority 1.00 × 5 and minority 1.00 × 3, 0.10 × 2."]}, "run_times": {"relaxation_and_ground_state": ["The learned potential PET-OMat, first guess at the structure, which DFT may not use (15 atoms): 11 s on 4 vCPUs (AMD EPYC).", "Our DFT code, r²SCAN+U single point, 4 runs: from 8 s (15 atoms, 4×4×4 k-mesh, light settings) to 19 s (30 atoms, 32 k-points, spin-polarised, light settings) on 4 vCPUs (Intel Xeon), summing to 51 s.", "Our DFT code, r²SCAN+U single point, 2 runs (30 atoms, 32 k-points, spin-polarised, light settings): 7 to 11 s each on 16 vCPUs (AMD EPYC).", "Our DFT code, r²SCAN+U relaxation, 4 runs (spin-polarised): from 8 s (15 atoms, 243 k-points, 2 steps) to 28 s (30 atoms, 144 k-points, 2 steps) on 16 vCPUs (AMD EPYC), summing to 57 s.", "Our DFT code, r²SCAN+U single point with band energies, 3 runs (30 atoms, spin-polarised): from 12 s (24 k-points, bands at 9 k-points) to 2.3 min (144 k-points, bands at 38 k-points) on 16 vCPUs, summing to 4.2 min.", "Our DFT code, r²SCAN+U+SOC single point with band energies (30 atoms, 24 k-points, bands at 9 k-points): 38 s on 16 vCPUs (AMD EPYC).", "Together these used 1.7 vCPU-hours."]}}